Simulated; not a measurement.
{"material": "amorphous Ga₂O₃", "defect": "Mg in place of Ga", "method": "These results are calculated by density functional theory, in the hybrid HSE06 unless a key names another functional. The film is modelled by 6 periodic cells, with no surface, which were chosen from 8 for a low energy and a wide gap. First the learned potential PET-MAD-S 1.6 quenched them from the melt at about 50 K/ps, with springs to keep hot anions from pairing. r²SCAN then aged each by keeping whichever of over 100 local disturbances lowered it, and r²SCAN+rVV10 relaxed it to zero stress. Plain r²SCAN then relaxed its atoms once more. Each site is a random Ga atom of a cell. The film only relaxes about the defect, and isn't melted or annealed with it, so an impurity that was there during growth may be bonded otherwise. Our plane-wave PAW DFT code relaxed each charge at fixed volume and spin, first in r²SCAN (500 eV) from distorted starts and from the neighbouring charges' structures, and then in HSE06 (450 eV) from the best of those, at the k-point (¼, ¼, ¼), with Γ too for the band edges. Spin–orbit coupling and zero-point motion are left out. Charged cells have Kumagai and Oba's correction, and vertical levels that of Gake et al., both in our own code, with the film's dielectric constants from perturbation theory in r²SCAN, at Γ in one to three of its cells.", "known_error": "In our tests, mostly on vacancies, H and main-group guests in oxides and nitrides, a site's thermodynamic level in HSE06 moved by 0.05 eV in VASP at the same structures (root mean square), by 0.2 in a cell four times as large, and by 0.2 with 60% more starts, which moved a mean of six sites by 0.1. Most hardly moved, and a few by 1 eV or more. Those starts moved HSE06's vertical levels by 0.4 eV, and formation energies in both HSE06 and r²SCAN by 0.2, apart from two sites in Si₃N₄. Where we compared them, HSE06's gaps of such cells lay from about 1.5 eV under measured ones (SiO₂ and AlN) to about 1 over (Nb₂O₅), so whether a level near an edge is in a real film's gap isn't settled.", "check_against_measurements": "In HSE06, eleven vertical levels in amorphous oxides were 0.9 eV from measured absorption, photoemission and detrapping energies (root mean square), which misses our bar of 0.6, though an absorption also has the attraction that these leave out. The error in a change was 1.2 eV, against 2.1 for predicting none. HSE06's thermodynamic levels in two silicate glasses failed against redox potentials in melts: under 80% of pairs were in order, and changes were worse than predicting none. A melt compensates each charge and these cells don't, and the errors follow the defect's charge, by about 1 eV for each unit.", "definitions": "A level is the Fermi level at which two relaxed charges are equal in energy, whatever barrier lies between them. A vertical level keeps the atoms of its first charge, and has no attraction between electron and hole. Each method's edges are its own highest filled and lowest empty levels of the same cell with nothing added. They can be tail states, and they and the film's own traps can lie on the miscoordinated atoms that a fast quench leaves. U is the level at which a charge gains an electron less that at which it loses one. It is given only at sites where every carrier is on or beside the defect, and the spin on the Mg changes in both steps with no bond between anions made or broken, so its mean needn't be the difference of the mean levels. A carrier counts as spread if under about half of it lies in a sphere of 15 atoms' volume. So small a cell can't hold a shallow, hydrogen-like state. A state with no unpaired electron is spin-restricted. Each method has its own state of each charge, which is the lowest that it found, except that one with a spread carrier has to be 0.7 eV lower to count, and one with a carrier trapped elsewhere 0.5 eV. Charges that weren't tried can be lower, as the film itself can trap further carriers. A bond is any contact within 0.45 Å of the covalent radii's sum that no third atom bridges at over 80°. Formation energies have the Fermi level at the method's own valence edge, and exchange atoms with hcp Mg and α-Ga. They leave out what the glass itself gained, where undoing the defect shows a gain. If the Mg held all the change, its formal valence would be the charge plus 3. An atom's spin or share is that in its Voronoi cell.", "charges_tried": ["0", "−1"], "site": "1 of 6", "place_angstrom": [5.93, 2.19, 5.08], "bonds_of_the_Ga_that_was_there_in_r2scan": "O at 1.86, O at 1.92, O at 1.92, O at 1.94, O at 1.98 Å", "the_host_cells_atoms_by_number_of_bonds_in_r2scan": {"Ga": {"4": 16, "5": 20, "6": 6}, "O": {"2": 1, "3": 50, "4": 12}}, "structure_before_relaxing_made_from_the_r2scan_host": {"lattice_angstrom": [[11.111, 0.098, 0.059], [0.102, 10.433, 0.263], [0.052, 0.265, 10.515]], "positions_angstrom": {"Ga1": [1.2, 8.9, 10.68], "Ga2": [6.72, 6.31, 1.29], "Ga3": [4.69, 10.46, 4.02], "Ga4": [2.4, 1.36, 5.32], "Ga5": [0.75, 6.71, 3.29], "Ga6": [3.93, 7.1, 3.35], "Ga7": [7.64, 6.76, 4.57], "Ga8": [7.87, 10.58, 6.47], "Ga9": [4.87, 10.24, 7.3], "Ga10": [8.64, 5.41, 9.49], "Ga11": [9.61, 8.95, 4.11], "Ga12": [8.02, 1.93, 9.23], "Ga13": [0.39, 2.63, 6.72], "Ga14": [7.77, 4.08, 3.4], "Ga15": [0.97, 6.97, 7.98], "Ga16": [3.79, 9.96, 0.9], "Ga17": [10.51, 0.43, 1.22], "Ga18": [8.23, 3.24, 6.55], "Ga19": [3.12, 8.26, 6.11], "Ga20": [4.16, 3.68, 3.56], "Ga21": [2.59, 4.76, 1.36], "Ga22": [6.22, 7.37, 7.66], "Ga23": [4.3, 7.14, -0.04], "Ga24": [2.93, 4.66, 9.01], "Ga25": [0.08, 9.61, 6.34], "Ga26": [8.02, 1.29, 3.11], "Ga27": [6.53, 9.09, 2.54], "Ga28": [11.17, 5.56, 0.23], "Ga29": [2.01, 1.66, 2.13], "Ga30": [10.14, 5.52, 5.84], "Ga31": [9.03, 7.78, 7.33], "Ga32": [10.0, 10.26, 9.36], "Ga33": [2.04, 0.91, 8.44], "Ga34": [4.84, 1.81, 9.4], "Ga35": [6.63, 9.51, 9.96], "Ga36": [2.34, 5.07, 5.67], "Ga37": [6.11, 4.3, 9.17], "Ga38": [0.19, 2.93, 9.98], "Ga39": [1.76, 9.59, 3.54], "Ga40": [5.45, 4.99, 6.27], "Ga41": [9.3, 7.79, 1.32], "O42": [0.67, 5.65, 4.84], "O43": [8.42, 4.74, 5.06], "O44": [9.87, 1.63, 9.94], "O45": [1.35, 1.06, 3.73], "O46": [4.57, 8.45, 7.22], "O47": [9.44, 6.3, 0.33], "O48": [6.98, 5.29, 10.53], "O49": [6.32, 3.35, 6.48], "O50": [10.19, 9.11, 7.94], "O51": [9.38, 10.47, 2.79], "O52": [3.31, 0.21, 2.27], "O53": [7.96, 6.62, 8.27], "O54": [5.05, 6.97, 1.65], "O55": [0.92, 10.22, 9.39], "O56": [5.86, 0.36, 5.68], "O57": [6.41, 2.52, 10.02], "O58": [6.35, 0.44, 2.95], "O59": [6.27, 6.57, 5.77], "O60": [1.62, 4.32, 10.32], "O61": [8.36, 1.51, 7.41], "O62": [7.78, 8.47, 3.81], "O63": [10.22, 7.58, 2.89], "O64": [8.16, 10.44, 9.82], "O65": [10.25, 4.5, 9.85], "O66": [0.38, 8.89, 4.62], "O67": [3.64, 5.74, 10.38], "O68": [8.52, 2.85, 2.34], "O69": [0.92, 5.52, 1.83], "O70": [4.03, 4.3, 5.38], "O71": [4.33, 3.49, 8.84], "O72": [3.28, 6.74, 5.17], "O73": [3.1, 8.75, 10.64], "O74": [2.18, 5.53, 7.55], "O75": [7.44, 8.9, 7.27], "O76": [5.54, 0.32, 8.58], "O77": [3.28, 0.93, 7.07], "O78": [2.23, 7.81, 2.95], "O79": [1.09, 9.78, 1.73], "O80": [7.93, 3.86, 8.5], "O81": [5.6, 9.77, 0.94], "O82": [10.49, 6.39, 7.51], "O83": [9.42, 10.05, 5.62], "O84": [0.97, 7.19, 9.83], "O85": [3.13, 3.08, 2.04], "O86": [3.21, 1.14, 9.99], "O87": [0.48, 1.89, 1.13], "O88": [9.24, 7.21, 5.5], "O89": [3.11, 9.82, 5.07], "O90": [5.81, 7.92, 9.49], "O91": [5.99, 3.47, 3.66], "O92": [4.11, 1.82, 4.41], "O93": [7.49, 8.07, 1.14], "O94": [7.46, 5.83, 2.9], "O95": [3.5, 5.32, 2.93], "O96": [1.15, 2.55, 8.43], "O97": [0.75, 0.82, 6.42], "O98": [10.28, 9.09, 0.47], "O99": [5.37, 5.64, 8.01], "O100": [1.76, 3.19, 5.65], "O101": [7.83, 1.84, 4.92], "O102": [1.56, 8.43, 7.06], "O103": [5.03, 8.63, 3.61], "O104": [10.06, 3.75, 6.6], "Mg105": [5.93, 2.19, 5.08]}}, "gap_in_hse06_ev": 3.86, "gap_in_r2scan_ev": 2.68, "levels": [{"charges": "0/−1", "above_valence_edge_in_hse06_ev": 1.04, "below_conduction_edge_in_hse06_ev": 2.83, "above_valence_edge_in_r2scan_ev": 0.32, "notes_on_hse06": ["Here the spin changes on the atoms beside the Mg, and hardly on the Mg itself."]}], "vertical_levels": [{"from_charge": "0", "to_charge": "−1", "above_valence_edge_in_hse06_ev": 3.07, "below_conduction_edge_in_hse06_ev": 0.8}], "states_in_hse06": [{"charge": "0", "unpaired_electrons": 1, "carriers": "on or beside the defect", "lowest_of_the_charges_tried_at_fermi_levels": "below 1.04 eV", "formation_energy_in_r2scan_ev": 0.2, "bonds_of_the_added_Mg": "O at 1.94, O at 1.96, O at 1.97, O at 2.05, O at 2.14 Å", "atoms_with_most_spin": [{"atom": "O101", "spin": 0.48, "from_the_added_atom_angstrom": 2.1, "bonds": "Ga at 1.90, Mg at 2.14, Ga at 2.23, Ga at 2.29 Å"}, {"atom": "O83", "spin": 0.47, "from_the_added_atom_angstrom": 4.0, "bonds": "Ga at 1.85, Ga at 1.95, Ga at 2.28 Å"}], "other_minima": [{"uncorrected_energy_over_this_in_hse06_ev": -0.48, "unpaired_electrons": 1, "carriers": "some trapped elsewhere in the film"}, {"uncorrected_energy_over_this_in_hse06_ev": 0.42, "unpaired_electrons": 1}], "unpaired_electrons_tried_in_either_method": [1], "starts": {"HSE06": 4, "r²SCAN": 8}, "largest_force_ev_per_angstrom": 0.025, "relaxed_positions_of_atoms_that_moved_over_0.15_angstrom": {"Ga8": [7.75, 10.52, 6.62], "Ga18": [8.29, 3.14, 6.75], "O43": [8.61, 5.02, 4.78], "O49": [6.53, 3.45, 6.42], "O66": [0.28, 9.04, 4.66], "O80": [7.97, 3.79, 8.63], "O83": [9.25, 10.26, 5.57], "O88": [9.27, 7.4, 5.52], "O94": [7.33, 5.89, 2.83], "O101": [8.05, 1.76, 4.94]}}, {"charge": "−1", "unpaired_electrons": 0, "lowest_of_the_charges_tried_at_fermi_levels": "above 1.04 eV", "formation_energy_in_r2scan_ev": 0.52, "correction_included_in_hse06_ev": 0.2, "bonds_of_the_added_Mg": "O at 1.95, O at 1.99, O at 2.00, O at 2.03, O at 2.04 Å", "unpaired_electrons_tried_in_either_method": [0], "starts": {"HSE06": 1, "r²SCAN": 7}, "largest_force_ev_per_angstrom": 0.02}]}